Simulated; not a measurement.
{"formula": "NaMn(SeO4)2", "space_group": "C2/m", "property": "band gap", "method": {"name": "HSE06, without phonons or spin–orbit coupling", "program": "dft", "known_error": "In our tests on 44 magnetic insulators of 3d metals, HSE06 missed the measured gap, mostly an edge of absorption, by 0.7 eV on average, and was usually too wide."}, "notes": ["Whether the gap is direct is judged in the zone of the magnetic cell, which is twice as large as the crystal's primitive cell and folds its bands.", "Excitations within a partly filled d shell can absorb light far below this gap.", "The remaining notes are on the crystal's structure and ground state.", "r²SCAN can choose the wrong magnetic order, or give one to a crystal that really has none."], "structure": {"cell": {"a": 7.973, "b": 5.529, "c": 7.171, "beta": 94.07}, "sites": [["Na", "2a", 0, 0, 0], ["Mn", "2c", 0, 0, 0.5], ["Se", "4i", 0.3683, 0, 0.7292], ["O", "4i", 0.2345, 0, 0.5375], ["O", "4i", 0.2853, 0, 0.9267], ["O", "8j", 0.0137, 0.2556, 0.2893]], "relaxed_in": "r²SCAN", "starting_structure": "a calculated one, made by putting other elements into a structure from the Materials Project or the Crystallography Open Database and relaxing it with the learned potential PET-OMat"}, "values": {"band_gap_eV": 2.93, "gap_type": "indirect, but nearly direct", "least_direct_gap_eV": 2.95}, "ground_state": {"method": "r²SCAN", "program": "dft", "energy_above_hull_meV_per_atom": 54, "band_gap_eV": 1.08, "magnetic_order": "antiferromagnetic"}, "run_times": {"this_property": ["HSE06 single point with band energies (24 atoms, 30 k-points, bands at 8 k-points, spin-polarised): 52 s on 16 vCPUs (AMD EPYC)."]}}